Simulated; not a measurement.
{"formula": "Sr2Bi2O2Te3", "space_group": "C2/m", "property": "Seebeck coefficient against doping and temperature", "of": {"carriers": "electrons"}, "method": {"name": "Boltzmann equation at a constant relaxation time, on HSE06's bands with spin–orbit coupling, as our own script fitted them to its levels and r²SCAN's", "program": "The DFT code and BoltzTraP2 26.3.1", "known_error": "In our tests on 16 doped crystals with gaps under 1 eV in r²SCAN, it missed 66 measured coefficients by 20 μV/K in the median, and nine in ten by under 70. Our checks add no k-points between the lines that a note describes, so a value can occasionally be off by several times what they show, above all where many bands cross near an edge, as in a supercell."}, "notes": ["Each mass is that of one parabolic band with as many electrons and the same conductivity or Seebeck coefficient. Those are of the electrons alone, and count the undoped crystal's own among them.", "While one sign of carrier conducts, the coefficient depends on how the relaxation time changes with energy, and not on its length. The second set of values has scattering in proportion to the density of states, which in doped crystals missed measurements by more, nearly always falling short, and sometimes had the wrong sign.", "The highest power factor is sought among the dopings of 10¹⁷ to 10²¹ per cm³ that give the coefficient the carriers' own sign, and leave the Fermi level within 0.5 eV of the gap.", "Doping only moves the Fermi level in the static crystal's bands, which is crude at 10²¹ per cm³. Phonon drag and polarons are left out, and whether the crystal can be so doped or so heated isn't calculated.", "The remaining notes are on the crystal's structure and ground state.", "Without spin–orbit coupling, the gap in r²SCAN+rVV10 of a compound of Pb, Bi or Po can be far wider than the real one, as it is in PbTe and Bi₂Te₃.", "With spin–orbit coupling a gap in r²SCAN+rVV10 is usually too narrow, so it needn't be nearer the real one than the gap without."], "caution": "Some of these results are doubtful; see the notes after them.", "values": {"net_doping_per_cm3": [1e+18, 1e+19, 1e+20, 1e+21], "seebeck_coefficient_microvolt_per_K": {"300 K": [-534, -342, -185, -68], "600 K": [-671, -474, -284, -116], "900 K": [null, -515, -330, -144]}, "seebeck_coefficient_with_scattering_by_density_of_states_microvolt_per_K": {"300 K": [-416, -223, -70, -47], "600 K": [-554, -362, -180, -75], "900 K": [null, -399, -254, -108]}, "seebeck_coefficient_by_axis_microvolt_per_K": {"best conducting": {"300 K": [-528, -335, -174, -59], "600 K": [-658, -462, -271, -108], "900 K": [-389, -511, -322, -140]}, "second": {"300 K": [null, null, null, -92], "600 K": [-718, -523, -330, -135], "900 K": [null, -531, -355, -152]}, "third": {"300 K": [null, null, null, null], "600 K": [null, null, null, null], "900 K": [null, null, null, null]}}, "conductivity_over_relaxation_time_1e18_per_ohm_m_s": {"300 K": [0.066, 0.64, 5.5, 40], "600 K": [0.047, 0.47, 4.5, 37], "900 K": [0.076, 0.39, 3.8, 33]}, "conductivity_over_relaxation_time_by_axis_1e18_per_ohm_m_s": {"best conducting": {"300 K": [0.16, 1.6, 14, 84], "600 K": [0.11, 1.1, 10, 76], "900 K": [0.14, 0.85, 8.2, 68]}, "second": {"300 K": [null, null, null, 34], "600 K": [0.03, 0.3, 3.1, 33], "900 K": [0.077, 0.31, 3.0, 30]}, "third": {"300 K": [null, null, null, null], "600 K": [null, null, null, null], "900 K": [null, null, null, null]}}, "undoped_seebeck_coefficient_microvolt_per_K": {"600 K": null, "900 K": null}, "undoped_seebeck_coefficient_with_scattering_by_density_of_states_microvolt_per_K": {"600 K": 603, "900 K": 418}, "undoped_seebeck_coefficient_by_axis_microvolt_per_K": {"best conducting": {"600 K": null, "900 K": null}, "second": {"600 K": 517, "900 K": 344}, "third": {"600 K": null, "900 K": null}}, "undoped_conductivity_over_relaxation_time_1e18_per_ohm_m_s": {"600 K": null, "900 K": 0.075}, "undoped_conductivity_over_relaxation_time_by_axis_1e18_per_ohm_m_s": {"best conducting": {"600 K": null, "900 K": 0.12}, "second": {"600 K": 0.0028, "900 K": 0.094}, "third": {"600 K": null, "900 K": null}}, "undoped_carriers_of_each_sign_per_cm3": {"600 K": 1.8e+16, "900 K": 6.5e+17}, "fermi_level_above_the_conduction_band_bottom_eV": {"300 K": [-0.09, -0.02, 0.05, 0.17], "600 K": [-0.26, -0.14, -0.01, 0.15], "900 K": [-0.43, -0.27, -0.09, 0.13]}, "conductivity_mass_in_electron_masses": {"300 K": [0.43, 0.44, 0.51, 0.71], "600 K": [0.6, 0.61, 0.63, 0.77], "900 K": [0.73, 0.73, 0.74, 0.86]}, "seebeck_mass_in_electron_masses": {"300 K": [1.4, 1.4, 1.8, 2.3], "600 K": [2.0, 2.0, 2.1, 2.2], "900 K": [null, 2.0, 2.0, 1.9]}, "highest_power_factor_over_relaxation_time_1e10_W_per_m_K2_s": {"300 K": 25, "600 K": 54, "900 K": null}, "doping_at_that_power_factor_per_cm3": {"300 K": 4e+20, "600 K": 5e+20, "900 K": null}, "seebeck_coefficient_at_that_power_factor_microvolt_per_K": {"300 K": -116, "600 K": -159, "900 K": null}, "gap_of_these_bands_eV": 0.84}, "structure": {"cell": {"a": 14.221, "b": 4.276, "c": 9.644, "beta": 121.12}, "sites": [["Sr", "4i", 0.1212, 0, 0.4098], ["Bi", "4i", 0.3101, 0, 0.8599], ["O", "4i", 0.3119, 0, 0.6419], ["Te", "2a", 0, 0, 0], ["Te", "4i", 0.3726, 0, 0.2793]], "relaxed_in": "r²SCAN+rVV10", "starting_structure": "a calculated one, made by putting other elements into a structure from the Materials Project or the Crystallography Open Database and relaxing it with the learned potential PET-OMat"}, "ground_state": {"method": "r²SCAN+rVV10", "program": "dft", "energy_above_hull_meV_per_atom": 0, "magnetic_order": "none"}, "notes_on_the_results": {"notes": ["The bands are r²SCAN's, corrected by a fit to HSE06's own levels at 41 k-points. Near the edges the fit misses a point that is left out of it by about 3 meV, on average.", "The bands have a gap of 0.84 eV, against a gap of 0.71 eV in r²SCAN with spin–orbit coupling. HSE06 was made self-consistent on a thin k-mesh, which can widen a narrow gap by about 0.05 eV.", "Within 0.3 eV of their bottom, the conduction bands have minima at the zone-boundary point k = (1, 0, 0) (one valley), at the zone-boundary point k = (0.5, 0.5, 0) (one valley, 0.09 eV higher) and at a point near k = (1, 0.31, 0) (2 valleys, 0.11 eV higher). Here k is in the reciprocal axes of the conventional cell. Valleys with a barrier of under 15 meV between them count as one. Where two bands cross, the interpolation can make the crossing look like a valley.", "The sums count the calculated bands' states within 1.2 eV of the band edges, with BoltzTraP2's limit on the Fermi function's argument (fd._FD_XMAX) set to 60. For the second set, our script finds the mean squared velocity at each energy in bins of 0.005 meV, on up to eight randomly shifted k-meshes.", "BoltzTraP2 interpolated the bands from 5,829 k-points that symmetry leaves distinct, and misses further points near the edges by about 1 meV. The crystal's lattice planes lie up to 8.3 Å apart, so each k-point near a band edge was put on a line of 16 across the zone, at right angles to those planes. As a check, the sums were repeated with lines of half as many, and with a Fourier series that is smoother from one line to the next, each time with other random shifts. That changes the given tables of Seebeck coefficients and conductivities by 5% or less, with a coefficient's size taken as at least 86 μV/K and at most 500. Any that it changes by over 5%, or doesn't give, is null, as is an axis's coefficient wherever its conductivity is. So is any mass or power factor that rests on one, or itself changes by over 10%, or whose best doping isn't settled. The values along an axis are null wherever it conducts under 2% as well as the best, since the fit's errors of a few meV can exceed the bands' own dispersion along it.", "The undoped crystal's own electrons and holes change the coefficient by 10 μV/K or more up to 10¹⁹ per cm³ at 900 K, and the second set's often at heavier doping and lower temperature too. Those values hang on the gap, and on giving electrons and holes the same relaxation time.", "The undoped values hang on the gap, and the coefficient above all on the assumption that electrons and holes have the same relaxation time. At 600 K they hold only for a perfect crystal, since a real one's defects can outnumber so few carriers. At 300 K so few carriers cross the gap that they aren't given.", "The values without an axis are for grains of all orientations side by side. In so low a symmetry the axes are the conductivity's principal ones, which are found anew at each doping and temperature. It can conduct under 5% as well along the third as it does at best, so the coefficient there is of little use, and a few carriers of the other sign can set it."]}, "run_times": {"this_property": ["r²SCAN single point, 2 runs (9 atoms): 11 s (48 k-points) and 17 s (189 k-points) on 4 vCPUs (AMD EPYC).", "r²SCAN single point with band energies, 3 runs (9 atoms, 48 k-points): from 16 s (bands at 30 k-points) to 20 s (bands at 57 k-points) on 4 vCPUs (AMD EPYC), summing to 56 s.", "r²SCAN+SOC single point with band energies, 10 runs (9 atoms, 48 k-points): from 8 s (bands at 5 k-points) to 66 s (bands at 131 k-points) on 16 vCPUs (Intel Xeon), summing to 5.3 min.", "Gaussian-process model of a hybrid's correction to the bands, 3 runs: 1 s each on 4 vCPUs (AMD EPYC), summing to 3 s.", "HSE06+SOC single point with band energies, 2 runs (9 atoms, 24 k-points, light settings): 2.1 min (bands at 18 k-points) and 2.8 min (bands at 12 k-points) on 16 vCPUs (Intel Xeon).", "r²SCAN+SOC single point with band energies, 39 runs (9 atoms, 48 k-points): from 30 s to 3.3 min (both of those: bands at 134 k-points) on 16 vCPUs (Intel Xeon), summing to 53 min.", "BoltzTraP2, band interpolation and Boltzmann transport, 3 runs (9 atoms, 5 bands): from 3.0 min (2,921 irreducible k-points) to 13 min (5,829 irreducible k-points) on 16 vCPUs, summing to 20 min.", "BoltzTraP2, band interpolation and search for valleys (9 atoms, 5 bands, 611 irreducible k-points): 33 s on 4 vCPUs (Intel Xeon).", "Together these used 22 vCPU-hours."]}}